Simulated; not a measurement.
{"material": "an amorphous solid of 12.1% Na₂O, 13.5% K₂O, 15.9% BaO, 4.3% Al₂O₃, 54.2% P₂O₅ by moles", "nominal_atomic_percent": {"Al": 1.69, "Ba": 3.13, "K": 5.31, "Na": 4.75, "O": 63.86, "P": 21.27}, "how_its_cells_were_made": "The learned potential PET-MAD-S 1.6 cooled 6 melts of about 101 atoms (starting temperature 2800 to 3200 K) at 61 to 71 K/ps, with its pressure corrected to DFT's, to 45% of their starting temperature, and then to 300 K in a few ps. VASP, in r²SCAN+rVV10 without spin, then relaxed each glass's atoms and volume at 0 K. Springs kept the hot anions from pairing. So fast a quench leaves more disorder than a real glass has, and the composition may really crystallise or unmix.", "cell": "Number 6 of 6. One cell's values scatter about the glass's.", "atoms_in_the_cell": {"Al": 1, "Ba": 3, "K": 5, "Na": 5, "O": 62, "P": 21}, "structure": {"method": "A learned potential's quench, last relaxed in r²SCAN+rVV10 by our DFT code.", "cubic_cell_side_angstrom": 11.181, "positions_angstrom": {"Al": [[6.21, 8.15, 0.18]], "Ba": [[1.45, 6.82, 4.08], [8.68, 5.32, 2.7], [7.57, 3.09, 6.24]], "K": [[3.02, 4.96, 1.04], [0.73, 1.09, 7.65], [1.38, 4.59, 9.12], [8.02, 9.66, 5.37], [2.61, 9.59, 0.45]], "Na": [[3.29, 1.55, 2.73], [8.23, 4.96, 10.04], [4.66, 4.29, 4.35], [9.8, 1.24, 2.74], [0.98, 10.91, 3.73]], "O": [[4.96, 3.5, 6.75], [10.09, 3.61, 10.07], [9.54, 4.27, 4.93], [2.66, 2.93, 7.81], [1.65, 0.76, 10.17], [10.72, 6.56, 8.85], [10.76, 5.79, 6.49], [6.41, 2.89, 10.87], [5.44, 8.67, 3.28], [7.32, 2.39, 8.68], [2.12, 6.51, 7.22], [4.27, 10.71, 2.25], [6.34, 4.11, 1.86], [4.39, 6.73, 6.2], [2.61, 3.64, 3.53], [6.6, 7.01, 1.81], [0.47, 8.84, 8.3], [6.15, 0.54, 10.06], [6.63, 7.84, 6.63], [6.44, 9.69, 1.25], [9.84, 7.61, 3.54], [5.88, 5.75, 7.94], [5.15, 10.55, 8.07], [3.14, 8.83, 6.97], [10.22, 10.36, 6.85], [10.51, 1.24, 0.01], [6.52, 1.59, 1.78], [0.89, 4.2, 5.23], [0.43, 4.65, 2.81], [10.51, 3.3, 7.06], [4.13, 7.37, 8.62], [9.61, 7.92, 7.12], [2.99, 8.85, 4.42], [0.5, 2.2, 3.7], [9.98, 10.18, 3.45], [0.5, 8.51, 5.8], [0.62, 8.74, 2.42], [9.61, 6.51, 0.47], [1.35, 0.6, 1.52], [4.5, 7.83, 1.06], [2.13, 10.84, 5.79], [4.4, 6.33, 3.14], [6.48, 5.51, 5.49], [10.32, 8.56, 10.32], [6.49, 10.93, 3.42], [4.78, 2.29, 9.01], [4.09, 1.17, 6.87], [7.9, 1.75, 3.9], [0.86, 2.87, 0.36], [5.36, 2.01, 3.99], [9.45, 8.92, 1.41], [5.94, 6.65, 10.25], [4.6, 10.3, 5.65], [6.53, 0.58, 6.31], [7.93, 8.18, 10.78], [1.46, 7.46, 10.21], [8.6, 5.66, 7.84], [4.32, 2.69, 1.08], [5.6, 9.3, 10.06], [9.56, 3.17, 1.34], [4.08, 5.04, 9.62], [7.63, 10.18, 8.65]], "P": [[5.2, 0.11, 6.69], [6.3, 10.31, 9.21], [10.83, 9.03, 6.88], [5.19, 7.33, 2.36], [3.35, 7.3, 7.24], [9.8, 6.43, 7.54], [0.25, 7.85, 9.49], [4.99, 6.13, 9.21], [6.22, 2.02, 9.58], [5.57, 10.03, 2.44], [10.66, 4.23, 5.92], [6.56, 1.36, 3.38], [10.39, 2.87, 0.14], [6.01, 6.51, 6.49], [4.07, 2.64, 7.57], [1.1, 3.57, 3.65], [10.33, 8.86, 2.82], [0.96, 1.21, 0.22], [5.78, 2.9, 1.2], [3.07, 9.72, 5.6], [9.27, 7.94, 0.22]]}}, "density": {"method": "The volume that VASP's r²SCAN+rVV10 gave after the learned potential's quench.", "known_error": "It was 4% from the measured density (root mean square) in 45 oxide glasses and dense films.", "g_per_cm3": 2.84}, "thermal_conductivity": {"method": "Calculated by the harmonic theory of Allen and Feldman, in r²SCAN+rVV10 without spin, by our plane-wave PAW DFT code. That relaxed the cell's atoms again at its volume, to 0.003 eV/Å, and found its force constants by perturbation theory, at 500 eV and Γ. They were interpolated to 4×4×4 wavevectors, with the long-ranged forces of the Born charges. A mode's diffusivity sums its couplings to the others by the heat flux, and we gave that sum's delta function a Gaussian's standard deviation of 1.3 meV, which is four spacings of the lower half of the modes. The modes have Bose–Einstein statistics, and the structure is frozen at every temperature. Anharmonicity, the long free paths of sound waves, any electrons' heat and a film's interfaces are left out.", "known_error": "It usually reads low, and it failed its check on films. For about 55 bulk oxide glasses at room temperature, it gave a median 0.8 of the measured value, and 0.65 to 1.1 for eight in ten. About a quarter of those were measured as diffusivities, which we multiplied by our own heat capacities. For 19 oxide and nitride films the median was 0.8 too, but that range was 0.5 to 1.6, and it predicted the changes between one laboratory's films no better than assuming none. In–Zn and In–Ga–Zn oxides read 0.45 to 0.75, and no oxide of Hf or Zr could be checked. Other temperatures are nearly unchecked, and the cold values can be much lower still, as Si₃N₄'s was at 100 K.", "at_300_k_w_per_m_k": 0.399, "along_x_y_and_z_at_300_k_w_per_m_k": [0.34, 0.424, 0.432], "by_temperature_w_per_m_k": {"100 K": 0.278, "150 K": 0.328, "200 K": 0.359, "250 K": 0.381, "300 K": 0.399, "400 K": 0.424, "500 K": 0.441, "600 K": 0.452}}, "dielectric_response": {"method": "Perturbation theory in r²SCAN+rVV10 by our DFT code, on a shifted 2×2×2 mesh, with the ions' part from the harmonic modes at Γ. One soft mode can dominate that part in a cell.", "known_error": "These weren't themselves checked against measurements. In 356 oxide cells both constants were a median 2% above those of a method in VASP, whose static constant erred by about 25% against measured oxides. That one was 1.6 to 1.8 times too high for five of nine films with much La or Zr, and only 0.4 to 0.6 of the four highest measured constants, those of Nb₂O₅, SrTa₂O₆, LaLuO₃ and a bismuth borate.", "electronic_dielectric_constant": 2.34, "static_dielectric_constant": 6.86, "mean_born_charges_e": {"Al": 3.06, "Ba": 2.65, "K": 1.22, "Na": 1.14, "O": -1.47, "P": 3.26}}, "run_times": ["r²SCAN+rVV10 relaxation, perturbation theory with a field and Allen–Feldman sums in our DFT code (97 atoms): 444 s on 16 vCPUs (AMD EPYC)."]}